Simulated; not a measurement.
{"formula": "Ba2Pt5P", "space_group": "I4mm", "property": "relaxed structure and formation energy", "method": {"name": "r²SCAN", "program": "our DFT code", "known_error": "On alloys and other crystals with few anions or none in our tests, it missed measured formation enthalpies by 0.05 eV per atom and volumes by 1.5% on average. Its competing phases and elements may have used any of our builds. Put on one zero, their energies agreed within 0.13 meV per atom in nine of ten, but about one magnetic run in fifty ended in another state."}, "notes": ["A learned potential took the relaxation's first steps, and DFT finished it. No distortion of lower symmetry was looked for, except any that an order of spins or orbitals brings, so the crystal may be unstable against one.", "The values with spin–orbit coupling rest on a further run, with no atom moved. All the others leave it out. In our tests on six compounds, our DFT code and VASP differed by 0.01 eV per atom on average in the coupling's effect on the formation energy.", "The hull is built from a list of measured and predicted phases of these elements, in the same method. Most of those were relaxed by a learned potential and then loosely by DFT, which in a few left the potential's cell as it was.", "In our tests the cohesive energies of 22 transition metals missed by 0.4 eV per atom on average, and a compound carries its elements' errors in proportion.", "The states at the Fermi level are averaged over about 0.1 eV.", "A label such as Pt1 counts that element's sites, in the structure's order.", "The formation energy is relative to bcc Ba, fcc Pt and black P (measured enthalpies usually start from red P or else from white P, which lies higher).", "Our list of phases has no other structure of this formula, so none was compared."], "structure": {"cell": {"a": 5.846, "c": 10.457}, "sites": [["Ba", "4b", 0, 0.5, 0], ["Pt", "2a", 0, 0, 0.0635], ["Pt", "8c", 0.2385, 0.2385, 0.2528], ["P", "2a", 0, 0, 0.8355]], "relaxed_in": "r²SCAN", "before_relaxation": {"source": "a calculated one from the Alexandria database", "space_group": "I4mm", "cell": {"a": 5.907, "c": 10.515}, "sites": [["Ba", "4b", 0, 0.5, 0], ["Pt", "2a", 0, 0, 0.0647], ["Pt", "8c", 0.239, 0.239, 0.2532], ["P", "2a", 0, 0, 0.8359]]}}, "values": {"formation_energy_eV_per_atom": -0.857, "energy_above_hull_meV_per_atom": 35, "cohesive_energy_eV_per_atom": 5.34, "band_gap_eV": 0.0, "states_at_fermi_level_per_eV_per_atom": 0.19, "unenhanced_sommerfeld_coefficient_mJ_per_K2_per_mol_of_atoms": 0.45, "density_g_per_cm3": 11.91, "volume_Å3_per_atom": 22.33, "magnetic_order": "none", "formation_energy_with_spin_orbit_eV_per_atom": -0.8, "band_gap_with_spin_orbit_eV": 0.0, "states_at_fermi_level_with_spin_orbit_per_eV_per_atom": 0.21, "dimensions_of_bonding": 3, "is_polar": true, "nearest_neighbours_Å": {"Pt–P": 2.33, "Ba–Pt": 3.0}, "neighbours": {"Ba": "10 Pt (2 at 3.00, 4 at 3.31 and 4 at 3.36 Å) and 2 P at 3.39 Å", "Pt1": "1 P at 2.38 Å, 4 Pt at 2.79 Å and 4 Ba at 3.00 Å", "Pt2": "1 P at 2.33 Å, 5 Pt (3 at 2.79 and 2 at 3.06 Å) and 4 Ba (2 at 3.31 and 2 at 3.36 Å)", "P": "5 Pt (4 at 2.33 and 1 at 2.38 Å) and 4 Ba at 3.39 Å"}, "lowest_mixture_of_other_formulas": [{"formula": "BaPt2P", "space_group": "I4_1/amd", "share_of_atoms": 0.375, "formation_energy_eV_per_atom": -1.05, "structure_is_from": "Alexandria"}, {"formula": "Ba2Pt8P", "space_group": "Amm2", "share_of_atoms": 0.344, "formation_energy_eV_per_atom": -0.745, "structure_is_by_analogy": true}, {"formula": "BaPt2", "space_group": "Fd-3m", "share_of_atoms": 0.281, "formation_energy_eV_per_atom": -0.863, "structure_is_from": "the Materials Project"}], "energy_above_that_mixture_meV_per_atom": 35}, "notes_on_the_results": {"notes": ["The relaxed crystal is itself among the listed phases, one from Alexandria.", "No lower state came from starting with parallel spins."]}, "run_times": {"relaxation_and_ground_state": ["The learned potential PET-MAD, first guess at the structure, which DFT may not use (8 atoms): 13 s on 4 vCPUs (AMD EPYC).", "Our DFT code, r²SCAN single point, 5 runs (8 atoms): from 11 s (200 k-points, light settings) to 24 s (600 k-points) on 4 vCPUs (AMD EPYC), summing to 91 s.", "Our DFT code, r²SCAN relaxation (8 atoms, 245 k-points, 5 steps): 24 s on 4 vCPUs (AMD EPYC).", "Our DFT code, r²SCAN single point with band energies (8 atoms, 245 k-points, bands at 114 k-points): 31 s on 4 vCPUs (AMD EPYC).", "Our DFT code, r²SCAN single point with density of states (8 atoms, 5×5×5 k-mesh, 10×10×10 k-mesh for the density of states): 44 s on 4 vCPUs (AMD EPYC).", "Our DFT code, r²SCAN+SOC single point with density of states (8 atoms, 5×5×5 k-mesh, 10×10×10 k-mesh for the density of states): 31 s on 16 vCPUs (AMD EPYC).", "Together these used 22 vCPU-minutes."]}}